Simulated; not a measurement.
{"formula": "Pd7Ag5", "space_group": "Pmm2", "property": "relaxed structure and formation energy", "method": {"name": "r²SCAN", "program": "dft", "known_error": "On alloys and other crystals with few anions or none in our tests, it missed measured formation enthalpies by 0.05 eV per atom and volumes by 1.5% on average. Its competing phases and elements may have used any of our builds. Put on one zero, their energies agreed within 0.13 meV per atom in nine of ten, but about one magnetic run in fifty ended in another state."}, "notes": ["A learned potential took the relaxation's first steps, and DFT finished it. No distortion of lower symmetry was looked for, except any that an order of spins or orbitals brings, so the crystal may be unstable against one.", "The hull is built from a list of measured and predicted phases of these elements, in the same method. Most of those were relaxed by a learned potential and then loosely by DFT, which in a few left the potential's cell as it was.", "In our tests the cohesive energies of 22 transition metals missed by 0.4 eV per atom on average, and a compound carries its elements' errors in proportion.", "The states at the Fermi level are averaged over about 0.1 eV.", "A label such as Pd1 counts that element's sites, in the structure's order.", "The formation energy is relative to fcc Pd (ferromagnetic in r²SCAN, unlike the real metal; the moments lower that metal by about 10 meV per Pd atom) and fcc Ag.", "Our list of phases has no other structure of this formula, so none was compared."], "values": {"formation_energy_eV_per_atom": -0.054, "energy_above_hull_meV_per_atom": 10, "cohesive_energy_eV_per_atom": 3.64, "band_gap_eV": 0.0, "states_at_fermi_level_per_eV_per_atom": 0.7, "unenhanced_sommerfeld_coefficient_mJ_per_K2_per_mol_of_atoms": 1.65, "density_g_per_cm3": 11.25, "volume_Å3_per_atom": 15.79, "magnetic_order": "none", "dimensions_of_bonding": 3, "is_polar": true, "nearest_neighbours_Å": {"Ag–Ag": 2.76, "Pd–Pd": 2.77, "Pd–Ag": 2.8}, "neighbours": {"Pd1 and Pd3": "6 Pd at 2.79 to 2.81 Å and 6 Ag at 2.80 to 2.87 Å [cuboctahedron]", "Pd2 and Pd4": "8 Pd at 2.77 to 2.83 Å and 4 Ag at 2.80 to 2.84 Å [cuboctahedron]", "Pd5": "9 Pd at 2.77 to 2.81 Å and 3 Ag (1 at 2.81 and 2 at 2.84 Å) [cuboctahedron]", "Ag1": "6 Pd (4 at 2.80 and 2 at 2.81 Å) and 6 Ag (2 at 2.81 and 4 at 2.86 Å) [cuboctahedron]", "Ag2": "5 Pd (1 at 2.80, 2 at 2.84 and 2 at 2.86 Å) and 7 Ag at 2.81 to 2.86 Å [cuboctahedron]", "Ag3": "5 Ag (1 at 2.76, 2 at 2.81 and 2 at 2.84 Å) and 7 Pd at 2.81 to 2.87 Å [cuboctahedron]"}, "lowest_mixture_of_other_formulas": [{"formula": "PdAg", "space_group": "R-3m", "share_of_atoms": 0.833, "formation_energy_eV_per_atom": -0.076, "structure_is_from": "the Materials Project"}, {"formula": "Pd", "share_of_atoms": 0.167}], "energy_above_that_mixture_meV_per_atom": 10}, "structure": {"cell": {"a": 2.807, "b": 8.414, "c": 8.023}, "sites": [["Pd", "1a", 0, 0, 0], ["Pd", "1a", 0, 0, 0.4858], ["Pd", "1d", 0.5, 0.5, 0.7354], ["Pd", "2g", 0, 0.3319, 0.4925], ["Pd", "2h", 0.5, 0.1666, 0.2446], ["Ag", "1d", 0.5, 0.5, 0.2475], ["Ag", "2g", 0, 0.3326, 0.9915], ["Ag", "2h", 0.5, 0.1642, 0.7402]], "relaxed_in": "r²SCAN", "before_relaxation": {"source": "a calculated one from the Alexandria database", "space_group": "Pmm2", "cell": {"a": 2.839, "b": 8.516, "c": 8.097}, "sites": [["Pd", "1a", 0, 0, 0], ["Pd", "1a", 0, 0, 0.4851], ["Pd", "1d", 0.5, 0.5, 0.7326], ["Pd", "2g", 0, 0.3313, 0.4906], ["Pd", "2h", 0.5, 0.1665, 0.2436], ["Ag", "1d", 0.5, 0.5, 0.2461], ["Ag", "2g", 0, 0.3327, 0.9899], ["Ag", "2h", 0.5, 0.1641, 0.7391]]}}, "notes_on_the_results": {"notes": ["The relaxed crystal is itself among the listed phases, one from Alexandria.", "No lower state came from starting with parallel or opposed spins."]}, "run_times": {"relaxation_and_ground_state": ["The learned potential PET-MAD, first guess at the structure, which DFT may not use (12 atoms): 12 s on 4 vCPUs (AMD EPYC).", "r²SCAN single point, 13 runs (12 atoms): from 27 s (162 k-points, light settings) to 53 s (162 k-points, spin-polarised, light settings) on 4 vCPUs (AMD EPYC), summing to 9.4 min.", "r²SCAN single point, 2 runs (12 atoms): 18 s (500 k-points) and 20 s (162 k-points, spin-polarised, light settings) on 16 vCPUs (AMD EPYC).", "r²SCAN relaxation, 2 runs (12 atoms): 17 s (224 k-points, 5 steps) and 30 s (500 k-points, 4 steps) on 16 vCPUs (AMD EPYC).", "r²SCAN single point with band energies (12 atoms, 264 k-points, bands at 221 k-points): 42 s on 16 vCPUs (AMD EPYC).", "Together these used 72 vCPU-minutes."]}}